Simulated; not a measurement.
{"formula": "PbGaCl3", "space_group": "C2/m", "property": "refractive index and optical absorption", "method": {"name": "r²SCAN with spin–orbit coupling, by independent particles, with the shift that would give HSE06's gap without the coupling, and without excitons, local fields or phonons", "program": "dft", "known_error": "In our tests it missed 15 measured gaps of compounds of Tl, Pb or Bi by 0.4 eV on average, mostly too low, and eight refractive indices were 4% too high."}, "notes": ["Each transition is smeared by 0.1 eV, which limits how well an onset is placed.", "Local fields would lower the index and the absorption most for light polarised perpendicular to its layers. In our tests on four layered semiconductors, that index less the one within the layers was 0.2 to 0.6 too high, so a large birefringence may be half the real one, and a small one many times too small or of the wrong sign.", "If this is a halide perovskite, its gap with the coupling is far too narrow: in our tests by 0.5 eV with germanium, and in static cubic cells by 1.1 to 2.1 with tin and 1.5 with lead.", "The remaining notes are on the crystal's structure and ground state.", "Without spin–orbit coupling, the gap in r²SCAN+rVV10 of a halide of Tl or Pb is typically about 10% too narrow.", "With spin–orbit coupling a gap in r²SCAN+rVV10 is usually too narrow, so it needn't be nearer the real one than the gap without."], "structure": {"cell": {"a": 16.855, "b": 4.346, "c": 9.234, "beta": 120.73}, "sites": [["Pb", "4i", 0.1565, 0, 0.0654], ["Ga", "4i", 0.3887, 0, 0.5582], ["Cl", "4i", 0.0368, 0, 0.2175], ["Cl", "4i", 0.2693, 0, 0.6772], ["Cl", "4i", 0.3478, 0, 0.1472]], "relaxed_in": "r²SCAN+rVV10", "starting_structure": "a calculated one from the Alexandria database"}, "values": {"refractive_index_at_long_wavelengths": 2.11, "electronic_permittivity": 4.47, "refractive_index_at_589_nm": 2.22, "refractive_index_at_589_nm_by_polarisation": {"at 6° from a": 2.19, "along b": 2.21, "nearly perpendicular to the ab plane": 2.24}, "birefringence_at_long_wavelengths": 0.039, "birefringence_at_589_nm": 0.057, "abbe_number": 14, "onset_of_direct_absorption_at_1_per_μm_eV": 3.29, "onset_above_band_gap_eV": 0.18, "onset_of_direct_absorption_at_10_per_μm_eV": 3.73, "direct_absorption_at_589_nm_per_μm": 0, "efficiency_of_an_ideal_solar_cell_0.5_μm_thick_by_direct_absorption_percent": 2.2}, "ground_state": {"method": "r²SCAN+rVV10", "program": "dft", "energy_above_hull_meV_per_atom": 106, "magnetic_order": "none"}, "notes_on_the_results": {"notes": ["Every transition is moved up by 0.46 eV, which without the coupling would make the least direct gap 3.77 eV, as in HSE06. The coupling narrows r²SCAN's least direct gap by 0.55 eV, to 2.76 eV, which the shift makes 3.22 eV. It narrows r²SCAN's band gap by 0.55 eV, and the same change turns the 3.66 eV in HSE06 into 3.10 eV.", "Some polarisation reaches 1 per μm at 3.22 eV, and at 3.48 eV all of them do, a spread of 0.26 eV. The first polarisation lies at 57° from a and the last at 26° from a, 83° apart.", "Up to 10 eV, the mean ε₂, smoothed by 0.1 eV, has peaks of 1.7 at 4.0 eV, 7.1 at 5.7 eV and 7.4 at 6.7 eV.", "Sunlight (AM1.5G) offers 1.3 mA/cm² above the band gap of 3.10 eV, of which a film 500 nm thick on a mirror, with no reflection at its front, absorbs 0.9 by direct transitions. With only the radiative loss of a perfect absorber with that gap, a film's efficiency would be 2.2%.", "Without the coupling, by the same functional and shift, absorption would reach 1 per μm at 3.86 eV, which is 0.20 eV above its band gap of 3.66 eV; the spread between polarisations would be 0.32 eV; the index at 589 nm would be 2.16; the Abbe number would be 17.7; a film's efficiency would be 0.2%."]}, "run_times": {"this_property": ["r²SCAN single point, 2 runs (10 atoms): 12 s (40 k-points) and 21 s (135 k-points) on 4 vCPUs (Intel Xeon).", "r²SCAN single point with band energies (10 atoms, 40 k-points, bands at 86 k-points): 9 s on 16 vCPUs (Intel Xeon).", "r²SCAN single point with band energies, 2 runs (10 atoms, 40 k-points): 16 s (bands at 11 k-points) and 25 s (bands at 37 k-points) on 4 vCPUs (Intel Xeon).", "HSE06 single point with band energies (10 atoms, 24 k-points, bands at 6 k-points): 16 s on 16 vCPUs (Intel Xeon).", "r²SCAN+SOC single point with band energies (10 atoms, 40 k-points, with a search for the band edges over many further k-points): 25 s on 16 vCPUs (Intel Xeon).", "r²SCAN+SOC single point with independent-particle optics (10 atoms, 54 k-points, 1,458-point k-mesh for the optics, 200 bands): 8.2 min on 16 vCPUs (Intel Xeon).", "r²SCAN single point with independent-particle optics (10 atoms, 54 k-points, 1,458-point k-mesh for the optics, 100 bands): 73 s on 16 vCPUs (Intel Xeon).", "r²SCAN single point with independent-particle optics (10 atoms, 60 k-points, 15-point k-mesh for the optics, 100 bands, k·p interpolation between the k-points): 80 s on 4 vCPUs (Intel Xeon).", "Together these used 2.9 vCPU-hours."]}}